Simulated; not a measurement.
{"material": "amorphous SiO₂/largely crystalline HfO₂ with an oxide layer of 75% V and 25% Sr", "family": "dipole layers between amorphous silica and largely crystalline hafnia", "design": {"dopant": "V", "codopant": "Sr", "share": 25}, "added_cations_1e14_per_cm2": {"Sr": 1.81, "V": 5.44}, "method": "Learned potentials made this structure. NEP89 quenched the two films, and PET-MAD relaxed them, and then, with every mass set to 25 u, melted the middle of the stack at 5000 K, held it at 3200 K for 4.5 ps, cooled it to 1400 K in 9 ps and then to 100 K, and relaxed it. r²SCAN at 500 eV (PAW, Γ point, dipole correction) then relaxed it for up to 12 steps, towards 0.12 eV/Å. Atoms tagged 0 stayed where the potentials put them, and those tagged 2 moved as one body. The undoped stacks' and crystalline oxides' values were calculated beforehand in the DFT code, with the same PAW files. A threshold shift is the vacuum step of a blank, which is the same stack with a layer of HfO₂, less this stack's.", "check_against_measurements": "This method missed its check: for six elements, differences between mean shifts were 0.32 V off, where 0.25 was allowed and predicting no change gives 0.44. That supports a large change's direction, and not its size. The other quantities are unchecked. Measured with Sr alone, in other stacks: the most negative of five caps of unknown dose (Kirsch et al., Applied Physics Letters, 2008), whose shifts were 0.25 to 0.6 V in size (Sivasubramani et al., VLSI Symposium 2007). No measured shift was compared for V.", "limits": "There is no silicon channel, gate metal or fixed charge, and the layer was put at the interface by hand. The potentials have no explicit long-range electrostatics. PET-MAD's energies favour large dipoles more than r²SCAN's do, so it probably exaggerates differences between layers. The slab's free faces can set its gap. The melt's height is fixed by an assumed volume for each oxide, which the added thickness mostly repeats.", "note": "This is one small glass. Its step scatters from glass to glass by 0.6 to 1.2 V, depending on the layer, so only the mean of many is a prediction. A state's shares are as the DFT code divides it among the atoms, and another division would give other shares.", "zero_of_the_shifts": "The blank only adds HfO₂ to HfO₂, which should shift nothing, yet its vacuum step lies 0.26 ± 0.05 V from that of the stack with no layer, for an unknown cause. So the zero of these shifts is unsure by about that much, and those from the blank were mostly more negative than the measured ones.", "threshold_shift_of_all_cells_V": {"mean": -0.378, "standard_error": 0.071, "cells": 126, "mean_from_the_stack_with_no_layer": -0.111}, "r2SCAN": {"vacuum_step_hafnia_less_silica_eV": -1.741, "slab_gap_eV": 1.958, "highest_filled_state_shares": {"O": 0.96, "Si": 0.03, "Hf": 0.01, "V": 0.01, "Sr": 0.0}, "lowest_empty_state_shares": {"O": 0.24, "Si": 0.0, "Hf": 0.02, "V": 0.73, "Sr": 0.01}, "threshold_shift_V": 0.28, "largest_force_left_eV_per_angstrom": 0.085, "dopants": {"Sr": {"effective_coordination_number": 6.07, "oxygen_bond_angstrom": 2.57, "share_of_its_oxygens_on_Si": 0.23, "share_of_its_oxygens_on_Hf": 0.54}, "V": {"effective_coordination_number": 3.68, "oxygen_bond_angstrom": 1.717, "share_of_its_oxygens_on_Si": 0.13, "share_of_its_oxygens_on_Hf": 0.52}}, "Si_O_Si_bridges": 45, "oxygens_on_one_Si": 6, "O_O_bonds": 0}, "structure_from_the_learned_potentials": {"cell_angstrom": [10.5, 10.5, 30.0], "elements": "O Si O O O O O O O O O O O Si Si Si O O Si Si O O O O Si Si O Si Si O Si O Si O O O O Si O Si Si O O O Si O O O O O Si O O O O O O O Si O Si O Si O O Si Si Si Si O O O Hf O O Hf Hf O O O O O O O O O O O O Hf O O O Hf O Hf O O O O O O Hf O Hf O O Hf Hf Hf O O Hf O O O Hf Hf O O O O Hf O Hf Hf O Hf O Hf O Hf O O Hf Hf O O O Hf O O O Hf O O V Sr O O O V O O O O O O V V V O O O O O O Sr V", "tags": "0110011100010000110011011111000110010011100000101001011000011110001100111112112222211121222111121121222111221121222211221121212211222112221112121111111111111111111111111", "positions_angstrom": [[9.02, 7.674, 6.207], [8.402, 7.875, 12.274], [3.332, 6.877, 10.817], [6.569, 7.898, 8.817], [5.704, 0.952, 7.858], [3.389, 8.999, 12.489], [7.352, 6.679, 12.65], [2.676, 1.921, 9.497], [7.184, 9.766, 6.269], [5.627, 4.313, 5.641], [6.888, 3.154, 7.525], [0.15, 5.023, 12.623], [9.786, 10.264, 6.166], [10.114, 6.482, 6.545], [3.222, 9.884, 6.487], [6.782, 3.162, 5.897], [9.892, 7.507, 12.749], [1.984, 6.89, 13.062], [4.653, 4.762, 6.906], [9.652, 3.538, 6.181], [5.808, 6.058, 10.592], [0.806, 6.622, 10.696], [3.261, 10.345, 8.039], [5.903, 2.319, 9.916], [5.922, 6.036, 12.203], [2.163, 6.253, 9.888], [2.106, 10.085, 10.483], [0.591, 6.528, 12.314], [9.175, 4.836, 8.803], [6.327, 1.685, 5.407], [5.993, 0.391, 6.334], [6.891, 10.26, 9.967], [3.138, 10.398, 11.747], [0.166, 2.249, 6.04], [3.303, 5.57, 6.482], [9.358, 2.854, 12.503], [5.41, 5.811, 7.872], [2.508, 6.942, 6.899], [4.553, 0.347, 11.077], [4.4, 3.543, 12.906], [7.644, 8.934, 9.461], [2.224, 7.022, 8.491], [3.272, 8.268, 6.406], [9.987, 6.098, 8.137], [8.67, 9.215, 6.697], [1.891, 0.118, 5.866], [8.369, 8.168, 10.687], [4.352, 3.371, 7.743], [8.539, 1.174, 14.44], [10.084, 5.055, 5.734], [0.534, 0.724, 6.569], [9.661, 4.313, 10.242], [1.067, 7.062, 6.187], [1.171, 2.997, 11.276], [5.704, 4.564, 12.871], [8.748, 9.251, 8.319], [8.274, 3.358, 5.325], [9.363, 3.619, 7.764], [5.638, 2.512, 8.332], [3.804, 3.492, 11.378], [6.024, 0.897, 10.741], [4.756, 6.901, 12.967], [10.318, 3.791, 11.623], [4.597, 10.316, 5.767], [0.81, 0.624, 8.198], [6.348, 6.304, 9.072], [2.52, 3.24, 10.427], [3.345, 7.414, 12.347], [2.168, 0.381, 9.088], [7.698, 5.417, 9.067], [8.062, 9.259, 13.025], [2.323, 4.656, 9.612], [0.203, 7.56, 19.45], [5.448, 8.7, 19.068], [7.302, 8.835, 20.946], [1.953, 0.75, 24.242], [2.1, 10.371, 20.573], [8.967, 3.499, 19.041], [3.702, 7.148, 24.674], [3.702, 9.956, 24.614], [7.201, 9.957, 24.622], [7.204, 1.899, 24.672], [3.703, 4.706, 24.62], [7.097, 0.896, 20.792], [7.252, 3.582, 21.028], [9.093, 6.392, 18.996], [8.943, 4.753, 22.666], [8.169, 10.128, 16.552], [8.952, 7.474, 22.858], [8.952, 0.752, 24.244], [5.451, 10.001, 22.661], [3.188, 3.897, 13.944], [6.972, 6.013, 20.29], [5.39, 10.198, 20.519], [1.876, 8.827, 19.271], [1.953, 6.0, 24.246], [0.032, 8.832, 21.042], [1.707, 3.793, 18.782], [8.942, 10.001, 22.66], [8.785, 0.949, 18.961], [7.201, 4.708, 24.628], [5.452, 4.752, 22.665], [5.454, 0.751, 24.246], [5.668, 3.624, 18.96], [5.338, 4.746, 20.574], [3.72, 8.822, 20.987], [3.702, 1.896, 24.672], [0.204, 3.337, 23.146], [0.235, 2.326, 19.068], [1.965, 4.896, 20.534], [1.95, 4.748, 22.664], [9.027, 8.96, 18.932], [3.705, 8.586, 23.143], [1.954, 2.222, 22.855], [5.453, 7.473, 22.861], [1.95, 9.997, 22.659], [3.581, 7.706, 19.033], [8.973, 4.954, 20.489], [0.2, 9.956, 24.612], [0.204, 7.148, 24.672], [3.79, 0.843, 20.561], [0.277, 0.905, 20.541], [0.203, 8.585, 23.142], [4.756, 2.113, 13.533], [7.203, 3.342, 23.149], [8.9, 10.192, 20.615], [7.204, 7.15, 24.675], [3.704, 3.337, 23.146], [0.241, 3.586, 20.917], [7.226, 2.334, 19.375], [0.204, 1.897, 24.671], [8.951, 6.003, 24.249], [5.455, 2.224, 22.86], [3.869, 6.103, 20.298], [7.352, 7.576, 19.069], [5.454, 6.002, 24.25], [8.953, 2.225, 22.858], [0.202, 4.707, 24.617], [6.763, 7.233, 17.273], [2.898, 1.919, 14.47], [3.614, 3.693, 21.068], [1.953, 7.471, 22.857], [1.813, 6.326, 18.851], [7.202, 8.591, 23.146], [3.342, 9.074, 17.278], [5.727, 1.054, 18.502], [9.658, 2.606, 14.263], [5.917, 5.282, 16.218], [1.891, 0.838, 18.542], [0.827, 2.432, 14.55], [10.215, 1.433, 17.139], [1.959, 10.119, 17.24], [6.914, 1.165, 12.073], [0.248, 6.115, 20.864], [9.038, 3.816, 15.099], [3.944, 6.283, 17.507], [6.093, 10.346, 14.383], [1.734, 5.206, 16.26], [7.378, 0.293, 13.517], [9.443, 10.438, 17.478], [5.038, 2.325, 17.309], [6.429, 2.86, 16.624], [0.357, 9.293, 17.176], [2.04, 0.381, 15.796], [4.32, 1.327, 16.149], [2.51, 0.891, 12.824], [3.828, 3.693, 17.044], [5.691, 9.546, 16.61], [2.658, 5.004, 17.501]]}, "structure_after_r2SCAN": {"cell_angstrom": [10.5, 10.5, 30.0], "elements": "O Si O O O O O O O O O O O Si Si Si O O Si Si O O O O Si Si O Si Si O Si O Si O O O O Si O Si Si O O O Si O O O O O Si O O O O O O O Si O Si O Si O O Si Si Si Si O O O Hf O O Hf Hf O O O O O O O O O O O O Hf O O O Hf O Hf O O O O O O Hf O Hf O O Hf Hf Hf O O Hf O O O Hf Hf O O O O Hf O Hf Hf O Hf O Hf O Hf O O Hf Hf O O O Hf O O O Hf O O V Sr O O O V O O O O O O V V V O O O O O O Sr V", "tags": "0110011100010000110011011111000110010011100000101001011000011110001100111112112222211121222111121121222111221121222211221121212211222112221112121111111111111111111111111", "positions_angstrom": [[9.02, 7.674, 6.207], [8.348, 7.844, 12.282], [3.289, 6.7, 10.819], [6.569, 7.898, 8.817], [5.704, 0.952, 7.858], [3.542, 8.888, 12.361], [7.309, 6.625, 12.627], [2.656, 1.915, 9.498], [7.184, 9.766, 6.269], [5.627, 4.313, 5.641], [6.888, 3.154, 7.525], [0.203, 5.004, 12.597], [9.786, 10.264, 6.166], [10.114, 6.482, 6.545], [3.222, 9.884, 6.487], [6.782, 3.162, 5.897], [9.832, 7.467, 12.768], [1.945, 6.94, 13.061], [4.653, 4.762, 6.906], [9.652, 3.538, 6.181], [5.774, 6.046, 10.572], [0.762, 6.678, 10.692], [3.261, 10.345, 8.039], [5.876, 2.319, 9.922], [5.916, 5.936, 12.167], [2.078, 6.219, 9.859], [2.096, 10.019, 10.441], [0.556, 6.536, 12.305], [9.175, 4.836, 8.803], [6.327, 1.685, 5.407], [5.993, 0.391, 6.334], [6.881, 10.26, 9.946], [3.139, 10.299, 11.695], [0.166, 2.249, 6.04], [3.303, 5.57, 6.482], [9.26, 2.889, 12.49], [5.41, 5.811, 7.872], [2.508, 6.942, 6.899], [4.509, 0.329, 11.0], [4.344, 3.5, 12.8], [7.643, 8.934, 9.46], [2.224, 7.022, 8.491], [3.272, 8.268, 6.406], [9.987, 6.098, 8.137], [8.67, 9.215, 6.697], [1.891, 0.118, 5.866], [8.343, 8.163, 10.7], [4.352, 3.371, 7.743], [8.385, 1.156, 14.424], [10.084, 5.055, 5.734], [0.534, 0.724, 6.569], [9.656, 4.327, 10.246], [1.067, 7.062, 6.187], [1.108, 2.928, 11.282], [5.717, 4.439, 12.771], [8.748, 9.251, 8.319], [8.274, 3.358, 5.325], [9.363, 3.619, 7.764], [5.638, 2.512, 8.332], [3.687, 3.613, 11.31], [5.989, 0.878, 10.713], [4.692, 6.709, 12.987], [10.28, 3.777, 11.627], [4.597, 10.316, 5.767], [0.81, 0.624, 8.198], [6.348, 6.304, 9.072], [2.416, 3.241, 10.384], [3.331, 7.317, 12.305], [2.168, 0.381, 9.088], [7.698, 5.417, 9.067], [7.943, 9.189, 13.063], [2.129, 4.623, 9.543], [-0.419, 7.188, 19.276], [4.838, 8.364, 18.873], [6.705, 8.434, 20.758], [1.335, 0.37, 24.061], [1.534, 10.01, 20.375], [8.369, 3.157, 18.881], [3.084, 6.769, 24.493], [3.084, 9.576, 24.434], [6.582, 9.578, 24.441], [6.585, 1.519, 24.492], [3.084, 4.327, 24.439], [6.464, 0.483, 20.526], [6.624, 3.224, 20.856], [8.476, 6.04, 18.805], [8.324, 4.373, 22.485], [7.692, 9.814, 16.288], [8.333, 7.094, 22.678], [8.333, 0.372, 24.064], [4.832, 9.621, 22.48], [3.292, 3.953, 13.971], [6.338, 5.64, 20.027], [4.805, 9.718, 20.412], [1.252, 8.476, 19.086], [1.334, 5.621, 24.066], [-0.606, 8.432, 20.866], [1.062, 3.476, 18.598], [8.323, 9.622, 22.479], [8.286, 0.613, 18.807], [6.582, 4.329, 24.447], [4.833, 4.373, 22.484], [4.835, 0.372, 24.065], [5.067, 3.229, 18.761], [4.727, 4.364, 20.371], [3.097, 8.431, 20.824], [3.084, 1.517, 24.491], [-0.415, 2.958, 22.966], [-0.356, 1.961, 18.947], [1.354, 4.536, 20.346], [1.332, 4.369, 22.483], [8.444, 8.618, 18.69], [3.086, 8.207, 22.962], [1.335, 1.842, 22.674], [4.834, 7.094, 22.68], [1.331, 9.618, 22.478], [2.957, 7.381, 18.769], [8.329, 4.612, 20.297], [-0.418, 9.576, 24.431], [-0.415, 6.769, 24.491], [3.272, 0.429, 20.262], [-0.304, 0.515, 20.422], [-0.415, 8.206, 22.961], [4.537, 1.998, 13.275], [6.584, 2.962, 22.968], [8.315, 9.801, 20.419], [6.586, 6.77, 24.494], [3.085, 2.958, 22.965], [-0.354, 3.204, 20.753], [6.678, 1.969, 19.191], [-0.414, 1.518, 24.49], [8.333, 5.623, 24.069], [4.836, 1.844, 22.679], [3.288, 5.721, 19.996], [6.736, 7.213, 18.785], [4.835, 5.622, 24.069], [8.334, 1.846, 22.677], [-0.417, 4.327, 24.436], [6.093, 6.989, 17.011], [2.724, 1.874, 14.336], [2.993, 3.336, 20.884], [1.334, 7.092, 22.676], [1.177, 5.982, 18.681], [6.584, 8.211, 22.965], [2.795, 8.881, 17.118], [5.473, 0.935, 17.902], [9.53, 2.569, 14.239], [4.882, 5.368, 15.556], [1.277, 0.539, 18.421], [0.728, 2.438, 14.441], [9.652, 1.155, 16.949], [1.416, 9.925, 17.019], [6.863, 1.123, 12.065], [-0.384, 5.736, 20.683], [8.969, 3.777, 15.089], [3.174, 6.063, 17.202], [5.881, 10.343, 14.274], [1.0, 4.88, 16.082], [7.247, 0.234, 13.513], [8.928, 10.132, 17.258], [4.61, 2.313, 16.997], [5.742, 3.111, 16.156], [-0.157, 9.05, 16.894], [1.616, 0.265, 15.647], [3.929, 1.184, 15.871], [2.394, 0.661, 12.809], [3.148, 3.439, 16.852], [5.157, 9.45, 16.404], [1.95, 4.707, 17.308]]}, "run_times": ["melt and quench of 2 cells with the learned potential PET-MAD, 64 runs (169 atoms): 2,301 to 7,429 s each on 4 vCPUs (AMD EPYC, Intel Xeon).", "r²SCAN relaxation, 128 runs (169 atoms): 111 to 795 s each on 16 vCPUs (AMD EPYC, Intel Xeon).", "HSE06 single point, 4 runs (169 atoms): 723 to 1,147 s each on 16 vCPUs (AMD EPYC, Intel Xeon)."]}